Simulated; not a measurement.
{"formula": "BiInSeS2", "space_group": "P2_1/m", "property": "orbital make-up of the electronic states", "method": {"name": "r²SCAN+rVV10, with Löwdin's projections of the states", "program": "our DFT code", "known_error": "In our tests on 61 crystals, our DFT code and VASP agreed within 0.05 eV on a centre and 1 point on a share nine times in ten, but another choice of orbitals often changes a share by 10 to 60% of itself, and typically moves a centre by 0.1 eV, or by 0.3 for an early metal's d and 0.7 for a metal's p."}, "notes": ["Our DFT code projects the states on free atoms' orbitals, made orthogonal by Löwdin's method, and our own script averages over energy, so counts and shares are approximate.", "A shell's centre is the mean energy of the middle 80% of its filled states, over all its element's atoms, and its marks are the means around their 10% and 90% points. Its count includes its share of the bonds, so a formally empty shell has one too.", "Energies are from the valence-band top, and states are counted down to −17 eV. A shell may have gaps between its marks, so its centre is a mean and needn't be a level. Weight in a distant band can pull a mark far out, and the centre too.", "The shares of the highest filled and the lowest empty state are means over any states that are degenerate with them. Those within 0.3 eV can differ, since a flatter band nearby can outweigh that state.", "The rest of the states lies in shells that aren't named, such as most elements' outer s, or in no orbital, as between the atoms.", "These states are calculated without spin–orbit coupling, which would split Bi 6p, In 5p and Se 4p.", "The remaining notes are on the crystal's structure and ground state.", "With spin–orbit coupling a gap in r²SCAN+rVV10 is usually too narrow, so it needn't be nearer the real one than the gap without."], "caution": "The crystal's structure or ground state is in some doubt; see the notes after the results.", "structure": {"cell": {"a": 6.403, "b": 5.333, "c": 7.867, "beta": 83.37}, "sites": [["Bi", "2e", 0.2504, 0.25, 0.0869], ["In", "2e", 0.1221, 0.25, 0.6382], ["Se", "2e", 0.4806, 0.25, 0.7508], ["S", "2e", 0.8935, 0.25, 0.933], ["S", "2e", 0.9365, 0.25, 0.3801]], "relaxed_in": "r²SCAN+rVV10", "starting_structure": "a calculated one from the Alexandria database"}, "values": {"filled_shells": {"Bi 6s": {"electrons_per_atom": 1.9, "centre_eV": -9.96, "lower_mark_eV": -13.3, "upper_mark_eV": -4.0}, "Bi 6p": {"electrons_per_atom": 2.2, "centre_eV": null, "lower_mark_eV": null, "upper_mark_eV": -1.4}, "In 5s": {"electrons_per_atom": 1.0, "centre_eV": -5.89, "lower_mark_eV": -12.7, "upper_mark_eV": -2.9}, "In 5p": {"electrons_per_atom": 1.5, "centre_eV": null, "lower_mark_eV": null, "upper_mark_eV": -1.3}, "Se 4p": {"electrons_per_atom": 4.6, "centre_eV": -1.41, "lower_mark_eV": -4.1, "upper_mark_eV": -0.3}, "S 3p": {"electrons_per_atom": 4.6, "centre_eV": -2.43, "lower_mark_eV": -5.3, "upper_mark_eV": -0.5}}, "shares_within_0.3_eV_of_the_valence_band_top_percent": {"Se 4p": 47, "S 3p": 42, "Bi 6s": 5, "Bi 6p": 2, "In 5p": 1, "the rest": 2}, "shares_within_0.3_eV_of_the_conduction_band_bottom_percent": {"Bi 6p": 29, "In 5s": 25, "S 3p": 24, "In 5p": 6, "Se 4p": 4, "Bi 6s": 2, "the rest": 11}, "shares_of_the_highest_filled_state_percent": {"Se 4p": 55, "S 3p": 36, "Bi 6s": 4, "In 5p": 1, "Bi 6p": 1, "In 5s": 1, "the rest": 2}, "shares_of_the_lowest_empty_state_percent": {"Bi 6p": 29, "In 5s": 25, "S 3p": 23, "In 5p": 6, "Se 4p": 3, "Bi 6s": 2, "the rest": 12}}, "ground_state": {"method": "r²SCAN+rVV10", "program": "our DFT code", "energy_above_hull_meV_per_atom": 110, "magnetic_order": "none"}, "notes_on_the_results": {"notes": ["Part of Bi 6p lies far down, among the s bands, which pull its lower mark down to −10.7 eV, and can pull its centre too, which comes out at −3.66 eV, so neither is given as a value.", "Part of In 5p lies far down, among the s bands, which pull its lower mark down to −13.0 eV, and can pull its centre too, which comes out at −5.87 eV, so neither is given as a value.", "The remaining notes are on the crystal's structure and ground state.", "Spin–orbit coupling narrows the gap in r²SCAN+rVV10 little, if at all. In our tests on such compounds of Pb, Bi or Po, that gap was typically 20 to 30% narrower than HSE06's, which may itself be too wide."]}, "run_times": {"this_property": ["Our DFT code, r²SCAN+rVV10 single point with density of states (10 atoms, 80 k-points, 693-point k-mesh for the density of states): 28 s on 16 vCPUs (AMD EPYC)."]}}